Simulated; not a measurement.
{"formula": "CuGaTeSe", "space_group": "I2_12_12_1", "property": "surface energy and band edges", "of": {"face": "(1 0 1)", "terminations": ["Te, with Ga at 0.69 Å beneath it as cut", "Cu, with Se at 0.71 Å beneath it as cut"]}, "method": {"name": "r²SCAN+rVV10 on a slab, with HSE06 for the band edges that are marked so", "program": "dft", "known_error": "In our tests on ten faces, ionisation energies were on average 0.4 eV off in HSE06 and 0.8 in r²SCAN, and up to 1.1 and 1.7 too low (MgO), and seven faces' affinities 0.3 and 0.4 eV off on average, and up to 0.9 and 1.2; the surface energy is untested."}, "notes": ["The cut breaks 5.3 Cu–Te (2.54 Å), 2.7 Cu–Se (2.42 Å) and 2.7 Ga–Se (2.46 Å) bonds per nm², for the two new faces together.", "The slab's two sides differ, so its energy and stress are their means, and any pair of numbers is in the order of the terminations.", "The slab is bare and stoichiometric. A learned potential (PET-OMat) chose its cut and starting positions, from which r²SCAN+rVV10 relaxed it, with its middle held. A reconstruction may have been missed.", "The remaining notes are on the crystal's structure and ground state.", "r²SCAN+rVV10 puts Cu's and Ag's filled d levels too high, so such a compound's gap is typically 0.6 to 1.1 eV too narrow, and can close.", "With spin–orbit coupling a gap in r²SCAN+rVV10 is usually too narrow, so it needn't be nearer the real one than the gap without."], "caution": "Some of these results are doubtful; see the notes after them.", "structure": {"cell": {"a": 5.789, "b": 5.816, "c": 11.484}, "sites": [["Cu", "4c", 0, 0.25, 0.1121], ["Ga", "4c", 0, 0.25, 0.6184], ["Te", "4a", 0.7656, 0, 0.25], ["Se", "4b", 0.25, 0.0001, 0]], "relaxed_in": "r²SCAN+rVV10", "starting_structure": "a calculated one from the Materials Project", "slab": {"atoms": 32, "thickness_A": 20.7, "surface_cell": {"a": 5.82, "b": 7.06, "gamma": 114.3}}}, "values": {"mean_surface_energy_J_per_m2": 0.56, "ionisation_energy_eV": [4.9, 4.92], "electron_affinity_eV": [4.34, 4.36], "ionisation_energy_hse06_eV": [5.28, 5.31], "electron_affinity_hse06_eV": [4.05, 4.08], "mean_tensile_surface_stress_averaged_over_directions_N_per_m": 0.1, "outer_atoms_move_out_from_slab_middle_A": [{"Te": 0.1}, {"Cu": -1.05}]}, "ground_state": {"method": "r²SCAN+rVV10", "program": "dft", "energy_above_hull_meV_per_atom": 24, "magnetic_order": "none"}, "notes_on_the_results": {"notes": ["Relaxing forms new Cu–Cu bonds of 2.65 Å.", "It moves Cu atoms by up to 1.2 Å, so the values are of a face that has rearranged, and may no longer end as it was cut.", "The values leave out spin–orbit coupling, which takes the crystal's gap from 0.56 to 0.44 eV, and can move both band edges."]}, "run_times": {"this_property": ["The learned potential PET-OMat, first guess at the structure, which DFT may not use (8 atoms): 7 s on 4 vCPUs (Intel Xeon).", "The learned potential PET-OMat, screening and relaxations of candidate slabs, 3 runs (at most 128 atoms): from 44 s (1 face) to 4.9 min (14 faces) on 16 vCPUs (AMD EPYC), summing to 6.5 min.", "r²SCAN+rVV10 single point, 9 runs (cell with vacuum): from 10 s (24 atoms, 9 k-points) to 42 s (40 atoms, 16 k-points) on 16 vCPUs, summing to 3.7 min.", "r²SCAN+rVV10 single point, 6 runs: from 17 s (8 atoms, 140 k-points) to 69 s (24 atoms, 20 k-points, cell with vacuum) on 4 vCPUs, summing to 4.7 min.", "r²SCAN+rVV10 relaxation in a fixed cell, 3 runs (24 atoms, 16 k-points, cell with vacuum): from 73 s (5 steps) to 1.8 min (6 steps) on 4 vCPUs, summing to 4.6 min.", "r²SCAN+rVV10 relaxation in a fixed cell, 3 runs (16 k-points, cell with vacuum): from 60 s to 2.0 min (both of those: 32 atoms, 5 steps) on 16 vCPUs, summing to 4.2 min.", "r²SCAN+rVV10 single point with band energies, 3 runs (cell with vacuum): from 45 s (32 atoms, 20 k-points, bands at 29 k-points) to 1.8 min (40 atoms, 16 k-points, bands at 20 k-points) on 16 vCPUs, summing to 4.2 min.", "r²SCAN+rVV10 single point with band energies, 2 runs (8 atoms, bands at 1 k-point): 8 s (75 k-points) and 10 s (5×5×5 k-mesh) on 4 vCPUs (AMD EPYC).", "HSE06 single point with band energies (8 atoms, 75 k-points, bands at 1 k-point): 29 s on 16 vCPUs (AMD EPYC).", "HSE06 single point, 3 runs (24 atoms, 9 k-points, cell with vacuum): 47 s to 2.1 min each on 16 vCPUs, summing to 4.4 min.", "Together these used 6.9 vCPU-hours.", "These runs were for 3 cuts of its faces together."]}}